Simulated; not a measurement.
{"formula": "BaSr2CaCl8", "space_group": "Pmmm", "property": "electric field gradients and quadrupole couplings", "method": {"name": "r²SCAN+rVV10", "program": "dft", "known_error": "In our tests on 74 crystals, 83 quadrupole couplings of various elements lay typically 10% from the measured ones, and within 25% four times in five, though small ones can be far off."}, "notes": ["The gradients are for atoms at rest. Vzz is the tensor's principal value of largest size. A coupling is the size of eQVzz/h, for the isotope's tabulated quadrupole moment Q (Stone, IAEA, INDC(NDS)-0833, 2021). A site's number counts its element's sites in the structure's order.", "The remaining notes are on the crystal's structure and ground state.", "The gap of a halide in r²SCAN+rVV10 is typically 25 to 35% too narrow, by our tests."], "caution": "Some of these results are doubtful; see the notes after them.", "structure": {"cell": {"a": 4.969, "b": 6.973, "c": 9.771}, "sites": [["Ba", "1a", 0, 0, 0], ["Sr", "2t", 0.5, 0.5, 0.2593], ["Ca", "1c", 0, 0, 0.5], ["Cl", "2o", 0.5, 0.2627, 0], ["Cl", "2p", 0.5, 0.237, 0.5], ["Cl", "4u", 0, 0.2515, 0.2655]], "relaxed_in": "r²SCAN+rVV10", "starting_structure": "a calculated one from the Alexandria database"}, "values": {"sites": {"Ba": {"Vzz_1e21_V_per_m2": 0.75, "asymmetry": 0.92, "isotope": "137Ba", "quadrupole_coupling_size_MHz": 4.26, "highest_NQR_line_MHz": 2.41}, "Sr": {"Vzz_1e21_V_per_m2": 0.44, "asymmetry": 0.78, "isotope": "87Sr", "quadrupole_coupling_size_MHz": 3.24, "highest_NQR_line_MHz": 0.512}, "Ca": {"Vzz_1e21_V_per_m2": 0.66, "asymmetry": 0.46, "isotope": "43Ca", "quadrupole_coupling_size_MHz": 0.647, "highest_NQR_line_MHz": 0.136}, "Cl1": {"Vzz_1e21_V_per_m2": 1.27, "asymmetry": 0.29, "Vzz_axis": "along c", "isotope": "35Cl", "quadrupole_coupling_size_MHz": 2.5, "highest_NQR_line_MHz": 1.27}, "Cl2": {"Vzz_1e21_V_per_m2": -1.03, "asymmetry": 0.34, "Vzz_axis": "along c", "isotope": "35Cl", "quadrupole_coupling_size_MHz": 2.03, "highest_NQR_line_MHz": 1.03}, "Cl3": {"Vzz_1e21_V_per_m2": 1.25, "asymmetry": 0.76, "Vzz_axis": "towards a neighbouring Ca", "isotope": "35Cl", "quadrupole_coupling_size_MHz": 2.48, "highest_NQR_line_MHz": 1.35}}}, "ground_state": {"method": "r²SCAN+rVV10", "program": "dft", "energy_above_hull_meV_per_atom": 32, "magnetic_order": "none"}, "notes_on_the_results": {"notes": ["By Löwdin's projections, Cl1's p orbital along the axis of Vzz holds 1.83 electrons, and the two across it 1.83 each on average; Cl2's p orbital along the axis of Vzz holds 1.85 electrons, and the two across it 1.84 each on average; Cl3's p orbital along the axis of Vzz holds 1.84 electrons, and the two across it 1.84 each on average. These counts move charge from anions to cations, so they compare only between sites with like neighbours, and to about 0.03 electron. In our tests an imbalance of under 0.2 electron followed the gradient poorly.", "Where the asymmetry is near 1, Vzz's sign and axis say little.", "The remaining notes are on the crystal's structure and ground state.", "The crystal's relaxation began in space group P2/m with 12 atoms in the primitive cell, and ended within 0.03 Å of the higher symmetry of space group Pmmm."]}, "run_times": {"this_property": ["r²SCAN+rVV10 single point with electric field gradients (12 atoms, 108 k-points): 12 s on 16 vCPUs (Intel Xeon).", "r²SCAN+rVV10 single point (12 atoms, 108 k-points): 16 s on 16 vCPUs (Intel Xeon).", "Together these used 7.5 vCPU-minutes."]}}